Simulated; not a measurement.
{"formula": "CsPbI2Br", "space_group": "Pnma", "property": "relaxed structure and ground state", "method": {"name": "r²SCANh", "program": "dft", "in_general": "The crystal is relaxed with density functional theory in a plane-wave PAW code, using r²SCANh, a hybrid of r²SCAN with a tenth of exact exchange, with spin. DFT starts from a learned potential's guess (PET-MAD or PET-OMat) where that lies near the starting structure, and from the starting structure too where the guess goes far. A few collinear magnetic orders are tried wherever a moment survives, and the relaxation keeps the starting symmetry unless such an order lowers it. All this is at 0 K, for perfectly ordered crystals, without zero-point energy, spin–orbit coupling, a Hubbard U or long-range dispersion forces. Here r²SCAN relaxes each crystal first and searches its magnetic orders. r²SCANh then relaxes it again on a coarser k-mesh, and its energy is corrected to the usual mesh by the change that r²SCAN shows between the two. That leaves an error of about 2 meV per atom in an insulator, and up to 20 in a metal. Where both functionals give a crystal no moments and a gap of over 0.15 eV, and r²SCAN shows that the coarser mesh displaces its structure, that is corrected in the same way.", "caveats": ["Spin–orbit coupling, which is left out, may narrow this gap. In our tests on 186 insulators with lead, pooled over methods from PBE and r²SCAN to hybrids and G₀W₀, it took 0.3 eV off the gap in the median, and up to 1.4.", "The real perovskite has I and Br mixed. This is an ordered model of it."]}, "values": {"volume_Å3_per_atom": 45.91, "density_g_per_cm3": 4.87, "formation_energy_eV_per_atom": -1.32, "band_gap_eV": 2.62, "least_direct_gap_eV": 2.62, "magnetic_order": "none"}, "structure": {"cell": {"a": 9.036, "b": 11.702, "c": 8.683}, "sites": [["Cs", "4c", 0.0759, 0.25, 0.5061], ["Pb", "4a", 0, 0, 0], ["I", "8d", 0.205, 0.547, 0.7015], ["Br", "4c", 0.4784, 0.25, 0.5844]], "relaxed_in": "r²SCANh", "starting_structure": "a guess, made by putting Br on a third of the I sites of the black orthorhombic CsPbI3 from the Crystallography Open Database", "before_relaxation": {"space_group": "Pnma", "cell": {"a": 8.708, "b": 12.264, "c": 8.427}, "sites": [["Cs", "4c", 0.0616, 0.25, 0.4799], ["Pb", "4a", 0, 0, 0], ["I", "8d", 0.1987, 0.5327, 0.6955], ["Br", "4c", 0.497, 0.25, 0.5646]]}}, "notes_on_the_results": {"notes": ["Relaxed CsPbI₂Br: space group Pnma, 20 atoms in the primitive cell, 45.91 Å³ per atom, 4.87 g/cm³", "Neighbours: Cs has 2 Br at 3.66 and 3.70 Å and 6 I (2 at 3.92, 2 at 4.04 and 2 at 4.07 Å). Pb has 2 Br at 3.02 Å and 4 I (2 at 3.23 and 2 at 3.24 Å) [PbBr₂I₄ octahedron]. I has 2 Pb at 3.23 and 3.24 Å (151° apart) and 3 Cs (1 at 3.92, 1 at 4.04 and 1 at 4.07 Å). Br has 2 Pb at 3.02 Å (151° apart) and 2 Cs at 3.66 and 3.70 Å.", "DFT ends in this structure both from the starting structure and from a learned potential's guess. Those two relaxations were in r²SCAN, from whose result r²SCANh went on.", "Formation energy: −1.320 eV per atom, from bcc Cs (space group Im-3m), fcc Pb (space group Fm-3m), solid I₂ (space group Cmce) and solid Br₂ (space group Cmce).", "Magnetism: no moments.", "r²SCAN had relaxed the crystal to 46.01 Å³ per atom.", "Band gap (r²SCANh): 2.62 eV, direct, at Γ. Spin–orbit coupling, which is left out, may narrow this gap. In our tests on 186 insulators with lead, pooled over methods from PBE and r²SCAN to hybrids and G₀W₀, it took 0.3 eV off the gap in the median, and up to 1.4. On this structure r²SCAN's gap is 2.19 eV, and direct."]}, "run_times": {"this_calculation": ["The learned potential PET-MAD, first guess at the structure, which DFT may not use (20 atoms): 11 s on 4 vCPUs (AMD EPYC).", "r²SCAN single point, 3 runs (20 atoms): from 14 s (8 k-points) to 28 s (18 k-points, spin-polarised) on 4 vCPUs (AMD EPYC), summing to 70 s.", "r²SCAN single point (20 atoms, 54 k-points): 14 s on 16 vCPUs (AMD EPYC).", "r²SCAN relaxation, 2 runs (20 atoms): 23 s (54 k-points, 3 steps) and 38 s (18 k-points, 5 steps) on 16 vCPUs (AMD EPYC).", "r²SCAN relaxation (20 atoms, 8 k-points, 5 steps): 30 s on 4 vCPUs (AMD EPYC).", "r²SCANh relaxation (20 atoms, 8 k-points, 4 steps): 81 s on 32 vCPUs (AMD EPYC).", "r²SCAN single point with band energies (20 atoms, 18 k-points, bands at 47 k-points): 31 s on 16 vCPUs (AMD EPYC).", "r²SCAN single point with band energies (20 atoms, 18 k-points, bands at 4 k-points): 20 s on 4 vCPUs (AMD EPYC).", "r²SCANh single point (20 atoms, 8 k-points): 13 s on 32 vCPUs (AMD EPYC).", "Together these used 87 vCPU-minutes."]}}